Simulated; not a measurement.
{"formula": "SrYF5", "space_group": "C2/c", "property": "point defect", "of": {"defect": "interstitial Y"}, "method": {"name": "r²SCAN supercell at one k-point, searched from several starting structures in PBEsol, corrected for its size, and set against HSE06's band edges", "program": "VASP 6.6.1, with our DFT code for the band edges and the permittivity, and pydefect 0.10.1 for the correction"}, "notes": ["Charges from +3 to −3 were calculated, in a supercell of 56 atoms whose images lie 9.8 Å apart. There, at one mean-value k-point, away from Γ, VASP relaxed 18 defect structures with PBEsol, and then, with r²SCAN, the best at each charge that the defect held. A relaxation stops, often at its first step in the second functional, once it is predicted to gain under 4 meV more in the first or 8 meV in the second, and that gain is counted. One that runs out of steps may have up to 50 meV left. The size correction (after Kumagai and Oba) uses a static permittivity of 8 to 32 by axis.", "Each charge's spin was chosen at a k-point that splits degenerate levels, and in PBEsol unless another came close there, so a higher one may be the true one. Only its likeliest places were calculated, so a lower one may have been missed. Only the nearest neighbours are listed, so longer bonds may be left out.", "The remaining notes are on the crystal's structure and ground state.", "The gap of a halide in r²SCAN is typically 25 to 35% too narrow, by our tests."], "caution": "Some of these results are doubtful; see the notes after them.", "structure": {"cell": {"a": 4.289, "b": 15.66, "c": 5.673, "beta": 93.2}, "sites": [["Sr", "4e", 0, 0.1766, 0.25], ["Y", "4e", 0, 0.4239, 0.25], ["F", "4e", 0, 0.8757, 0.25], ["F", "8f", 0.0081, 0.3106, 0.0007], ["F", "8f", 0.2354, 0.4617, 0.6028]], "relaxed_in": "r²SCAN", "starting_structure": "a calculated one, made by putting other elements into a structure from the Materials Project or the Crystallography Open Database and relaxing it with the learned potential PET-OMat"}, "values": {"stable_charges": null, "transition_levels": null, "formation_energy_with_fermi_level_at_valence_band_top_eV": null, "formation_energy_with_fermi_level_in_mid_gap_eV": null}, "ground_state": {"method": "r²SCAN", "program": "our DFT code", "energy_above_hull_meV_per_atom": 16, "magnetic_order": "none"}, "notes_on_the_results": {"notes": ["The band edges are HSE06's, by our DFT code, 9.5 eV apart. Aligned by the mean electrostatic potential, HSE06's valence-band top lies 1.06 eV below r²SCAN's, and its conduction-band bottom 0.38 eV above r²SCAN's, whose gap is 8.04 eV with the supercell's settings. Unless it is said below, a deep level stays put while those edges move, so its depth changes by that edge's shift.", "The defect's levels aren't settled, since at a charge of +3 and −3 the whole cell rearranged. Started from the same rearrangement, the perfect supercell gains nothing that matters in PBEsol, so the rearrangement is the defect's own, and reaches too far for this cell.", "The study goes on without counting those runs of the defect, so none of the numbers below is settled. As the Fermi level rises through the gap, the defect's charge goes from +3 to +2, then +1, then 0, then −1, then −2, then −3. (+3/+2) lies 6.12 eV above the valence-band top and 3.36 eV below the conduction-band bottom. (+2/+1) lies 7.61 eV above the valence-band top and 1.88 eV below the conduction-band bottom. (+1/0) lies 8.20 eV above the valence-band top and 1.28 eV below the conduction-band bottom. (0/−1) lies 8.35 eV above the valence-band top and 1.13 eV below the conduction-band bottom. (−1/−2) lies 8.84 eV above the valence-band top and 0.64 eV below the conduction-band bottom. (−2/−3) lies 8.90 eV above the valence-band top and 0.58 eV below the conduction-band bottom.", "At a charge of +3, it has 7 F at 2.14 to 2.26 Å, and one Sr atom has moved 1.3 Å away from it. At a charge of +2, with one unpaired electron and 87% of the atoms' spin on two Y, it has 7 F at 2.21 to 2.38 Å, and one Sr atom has moved 1.2 Å away from it. At a charge of +1, it has 7 F at 2.19 to 2.51 Å, and one Sr atom has moved 1.2 Å away from it. At a charge of 0, with one unpaired electron and 50% of the atoms' spin on one Y, it has 7 F at 2.22 to 2.49 Å, and one F atom has moved 1.2 Å off its site. At a charge of −1, it has 7 F at 2.20 to 2.62 Å, and one F atom has moved 1.4 Å off its site.", "Formation energy, not settled: −1.07 eV with the Fermi level in mid-gap (−15.30 eV at the valence-band top and 4.28 eV at the conduction-band bottom), under the conditions of growth that favour the defect most, with a chemical potential, counted from the element at 0 K, of 0.00 eV for Y, in equilibrium with elemental Y. Under the conditions that favour it least, it costs 14.67 eV more. Where the energy is below zero, the defect would form until it had moved the Fermi level. These energies put the crystal 16 meV per atom above its competing phases of other formulas, which is within the functional's error, so it is taken as level with them, which narrows the chemical potentials' range or fixes them.", "At a charge of +2 the defect can capture a hole from the valence-band top, which frees 6.12 eV. Its luminescence isn't settled, since its levels aren't, so these numbers are only for information. The atoms then move, by 3.8 amu^½ Å in mass-weighted distance, and give 1.33 eV to phonons, so the emission peaks at 4.79 eV. Of that relaxation, 0.58 eV is the correction for the cell's size, mostly for the ions' polarisation beyond it. The motion and its forces are only those within the cell. By the forces that set off that motion, the phonons' mean energy is 48 meV, and so the Huang–Rhys factor is 28. That makes the band 0.60 eV wide at half its height in the cold, and 0.70 eV at 300 K. The two states' parabolas cross 4.3 eV up, which is the classical barrier to capture without light. Any error in HSE06's gap passes into these energies.", "At a charge of +3, −1, −2 and −3 at least one starting structure didn't settle, or rearranged the whole cell, and is left out.", "These further numbers aren't settled. States at a charge of +3 and −3 aren't counted, since the whole cell rearranged. If they are counted, then by r²SCAN's own states, at +3, +2, +1, 0, −1, −2 and −3, (+3/+2) lies 2.47 eV below the conduction-band bottom, and (−1/−3) lies 0.89 eV below the conduction-band bottom. The formation energy in mid-gap is then −1.96 eV, under the conditions of growth that favour the defect most."], "on_the_method": {"known_error": "This sort of defect wasn't checked systematically, but donors' levels deeper than 0.1 eV were 0.4 eV from measured ones on average, and anion vacancies' 0.6 eV; formation energies were 0.5 eV off for Schottky and Frenkel pairs, nearly all in halides, and a like calculation of neutral oxygen vacancies was 0.8 eV off."}}, "run_times": {"this_property": ["Our DFT code, r²SCAN single point (14 atoms, 48 k-points): 7 s on 4 vCPUs (AMD EPYC).", "Our DFT code, HSE06 single point with band energies (14 atoms, 36 k-points, bands at 3 k-points): 39 s on 16 vCPUs (AMD EPYC).", "Our DFT code, r²SCAN single point with band energies (14 atoms, 108 k-points, bands at 4 k-points): 11 s on 4 vCPUs (AMD EPYC).", "Our DFT code, r²SCAN DFPT Γ-point phonons, permittivity and Born charges with their ground state (14 atoms, 48 k-points, further k-points of its own for the field's response): 29 s on 16 vCPUs (AMD EPYC).", "pydefect, finite-size charge corrections, 25 runs: 2 to 3 s each on 4 vCPUs, summing to 51 s.", "Its runs, timed or not, include those on the perfect crystal, and any on an element, but not those behind its hull of competing phases."]}}